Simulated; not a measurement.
{"formula": "CaZnSbH", "space_group": "P3m1", "property": "electric field gradients and quadrupole couplings", "method": {"name": "r²SCAN", "program": "dft", "known_error": "In our tests on 74 crystals, 83 quadrupole couplings of various elements lay typically 10% from the measured ones, and within 25% four times in five, though small ones can be far off."}, "notes": ["The gradients are for atoms at rest. Vzz is the tensor's principal value of largest size. A coupling is the size of eQVzz/h, for the isotope's tabulated quadrupole moment Q (Stone, IAEA, INDC(NDS)-0833, 2021).", "Spin–orbit coupling is left out, which can move the gradients at and beside Sb. In our tests it moved some heavy elements' by next to nothing, and Bi's in Bi₂Se₃ by over half.", "Our tests had no ²H.", "The remaining notes are on the crystal's structure and ground state.", "The gap in r²SCAN is typically 20 to 30% too narrow, by our tests.", "With spin–orbit coupling a gap in r²SCAN is usually too narrow, so it needn't be nearer the real one than the gap without."], "values": {"sites": {"Ca": {"Vzz_1e21_V_per_m2": 1.03, "asymmetry": 0.0, "isotope": "43Ca", "quadrupole_coupling_size_MHz": 1.02, "highest_NQR_line_MHz": 0.218}, "Zn": {"Vzz_1e21_V_per_m2": -1.89, "asymmetry": 0.0, "isotope": "67Zn", "quadrupole_coupling_size_MHz": 5.58, "highest_NQR_line_MHz": 1.67}, "Sb": {"Vzz_1e21_V_per_m2": -8.59, "asymmetry": 0.0, "Vzz_axis": "along c", "isotope": "121Sb", "quadrupole_coupling_size_MHz": 113, "highest_NQR_line_MHz": 33.8}, "H": {"Vzz_1e21_V_per_m2": 0.46, "asymmetry": 0.0, "isotope": "2H", "quadrupole_coupling_size_MHz": 0.032, "highest_NQR_line_MHz": 0.024}}}, "structure": {"cell": {"a": 4.332, "c": 4.825}, "sites": [["Ca", "1a", 0, 0, 0], ["Zn", "1b", "1/3", "2/3", 0.3966], ["Sb", "1c", "2/3", "1/3", 0.5559], ["H", "1b", "1/3", "2/3", 0.0502]], "relaxed_in": "r²SCAN", "starting_structure": "a calculated one from the Alexandria database"}, "ground_state": {"method": "r²SCAN", "program": "dft", "energy_above_hull_meV_per_atom": 0, "magnetic_order": "none"}, "notes_on_the_results": {"notes": ["By Löwdin's projections, Sb's p orbital along the axis of Vzz holds 1.51 electrons, and the two across it 1.46 each on average. These counts move charge from anions to cations, so they compare only between sites with like neighbours, and to about 0.03 electron. In our tests an imbalance of under 0.2 electron followed the gradient poorly."]}, "run_times": {"this_property": ["r²SCAN single point with electric field gradients (4 atoms, 486 k-points): 9 s on 4 vCPUs (Intel Xeon).", "r²SCAN single point (4 atoms, 486 k-points): 8 s on 4 vCPUs (Intel Xeon).", "Together these used 68 vCPU-seconds."]}}